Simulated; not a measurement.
{"formula": "Li2SrNpSe4", "space_group": "P2/m", "property": "effective masses", "method": {"name": "r²SCAN without spin–orbit coupling or phonons, as the bare bands' conductivity masses, averaged over each edge's carriers at 300 K", "program": "The DFT code and BoltzTraP2 26.3.1", "known_error": "We have no test on magnets or on bands as narrow as its electrons', whose masses depend strongly on the functional, and whose real carriers often hop as small polarons."}, "notes": ["A carrier's mass is the harmonic mean over directions.", "The distance to the next band is the least at one k-point, among the states within 0.1 eV of the edge.", "The moments are held in their order, which a real crystal may have lost at 300 K. Another order, even of nearly the same energy, can halve or double a heavy mass.", "In reality an actinide's 5f bands are much changed by spin–orbit coupling and by correlation, which are left out, so the figures for any edge that is made of them are only a rough guide.", "The remaining notes are on the crystal's structure and ground state.", "A partly filled 5f shell has several states in r²SCAN, and a calculation can end in one that is up to 0.1 eV per atom above the lowest, with another gap and another ranking of the magnetic orders.", "The ground state's moments on neptunium are the spins alone, without the orbital moments that spin–orbit coupling brings. The real moments on neptunium, and their order, may be quite different, or they may vanish.", "r²SCAN puts the filled 5f levels of neptunium too high and the empty ones too low, so the real gap may be much wider than r²SCAN's.", "r²SCAN can choose the wrong magnetic order, or give one to a crystal that really has none."], "caution": "Some of these results are doubtful; see the notes after them.", "structure": {"cell": {"a": 6.925, "b": 4.196, "c": 7.36, "beta": 110.45}, "sites": [["Li", "1a", 0, 0, 0], ["Li", "1f", 0, 0.5, 0.5], ["Sr", "1e", 0.5, 0.5, 0], ["Np", "1g", 0.5, 0, 0.5], ["Se", "2m", 0.2451, 0, 0.721], ["Se", "2n", 0.2447, 0.5, 0.2646]], "relaxed_in": "r²SCAN", "starting_structure": "a calculated one from the Alexandria database"}, "values": {"electron_mass_mₑ": 8.2, "electron_masses_by_direction_mₑ": {"along b": 3.8, "at 2° from [10−1]": 12, "at 6° from [101]": 50}, "electron_density_of_states_mass_mₑ": 6.3, "effective_density_of_conduction_states_at_300_K_per_cm3": 4e+20, "distance_to_the_next_conduction_band_of_its_spin_eV": 0.0, "hole_mass_mₑ": 1.5, "hole_masses_by_direction_mₑ": {"along b": 0.74, "at 2° from [101]": 1.5, "at 2° from [10−1]": 26}, "hole_density_of_states_mass_mₑ": 2.5, "effective_density_of_valence_states_at_300_K_per_cm3": 9.8e+19, "distance_to_the_next_valence_band_of_its_spin_eV": 0.03}, "ground_state": {"method": "r²SCAN", "program": "dft", "energy_above_hull_meV_per_atom": 44, "magnetic_order": "antiferromagnetic"}, "notes_on_the_results": {"notes": ["The gap of these bands, 1.01 eV, is well under HSE06's, 1.81, so their edges may be other states than the real ones, or have other shapes.", "The magnetic cell is twice as large as the crystal's primitive cell. That folds the bands, so the next band can be the same one, brought from another wavevector.", "A check of the slopes at some points suggests that the interpolation makes the electrons about 9% too heavy."]}, "run_times": {"this_property": ["r²SCAN single point with band energies, 5 runs (16 atoms, 100 k-points, spin-polarised): from 2.0 min (bands at 264 k-points) to 8.0 min (bands at 320 k-points) on 16 vCPUs, summing to 18 min.", "BoltzTraP2, band interpolation and Boltzmann transport (16 atoms, 14 bands, 550 irreducible k-points): 10 s on 4 vCPUs (AMD EPYC).", "Together these used 4.9 vCPU-hours."]}}